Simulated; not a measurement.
{"subject": "Diffusion of one Ru adatom on Zn(0001)", "series": ["Adatoms on Zn(0001), in which the adatom changes", "Ru adatoms on metals' close-packed faces, in which the substrate's metal changes"], "substrate": "The cell has Zn₆₄ and one adatom, in 10.38 × 10.38 Å at 60°, and is 22.8 Å high. It was cut from the hcp crystal (a = 2.594 Å in r²SCAN+rVV10, and r²SCAN+rVV10's c/a of 1.881), with close-packed rows along x, and its lowest 32 atoms are held. The clean slab was relaxed in each semilocal method, also from one random shake, which found nothing lower by over 0.02 eV. No other reconstruction was tried, whatever the real face does.", "method": {"r²SCAN+rVV10": "Plane-wave PAW in the DFT code, with a cutoff of 450 eV (the middle of a smooth one), 3 × 3 k-points centred on Γ, Gaussian smearing of 0.15 eV extrapolated to zero, and a dipole correction. Spin is collinear, with a free moment. Each site and saddle is converged to 0.03 eV/Å on DFT's own forces, and each saddle's DFT curvature along its path is negative or nearly zero, unless a doubt says otherwise. Forces had an SCF tolerance of 1e-6 eV an atom, which is looser than the default. Each energy had the default, and the program's search for lower electronic states.", "PBEsol": "Converged in the same way at its own lattice constant (+0.1%), with a cutoff of 420 eV. Its points began at r²SCAN+rVV10's, and it had no search of its own for other sites or paths.", "RPBE": "Converged in the same way at its own lattice constant (+3.2%), with a cutoff of 420 eV. Its points began at r²SCAN+rVV10's, and it had no search of its own for other sites or paths.", "search": "The learned potential PET-MAD-S v1.6.0 and then PET-OMAD-S v1.0.0, corrected to this case's 14 r²SCAN+rVV10 points, proposed the structures. From 6 unlike places it found 1 site and traced 1 path between sites. Exchange with the surface's atoms isn't covered. Every energy here is DFT's, but which sites a saddle joins, and the stability of each point in other directions, rest on that corrected potential.", "left_out": "The energies have no zero-point or thermal part, and no spin–orbit coupling. The cell is neutral, and the surface has no defects but those named."}, "known_errors": ["Against 87 measured barriers on flat faces, mostly of metals, r²SCAN+rVV10's median error is 26% (0.08 eV), more often too high than too low, which misses our mark of 20%. Between cases that share an adatom or a substrate and differ by over 0.1 eV, it has the right order in 169 of 186 pairs, with a mean error of 47% of the mean difference. The measurements have errors too, and those of different laboratories sometimes differ severalfold. On the 67 that all three have, the median errors are 25% in r²SCAN+rVV10, 26% in PBEsol and 19% in RPBE.", "Against 26 measured adsorption energies of metal atoms, nearly all on metals, r²SCAN+rVV10's median error is 26% (0.53 eV; always guessing the measured median gives 15%), and it binds too strongly in 21. That misses our mark of 10%.", "A harder search from other starts, begun on another potential, was made for 24 random cases of this sort. It changed none of 31 barriers by over 0.03 eV, and 2 more had a value in only one of the searches. Rearranged structures are only met by chance, and it met one over 0.1 eV below the usual search's lowest in 1 of those cases. In one its lowest site was 1.6 eV (20%) higher.", "In 15 random cases on flat metals, two more layers with a finer k-mesh and more vacuum changed barriers by a mean of 0.01 eV (2% of their mean size) and at most 0.03 eV, and adsorption energies by a mean of 0.04 eV (1% or less of their mean size) and at most 0.14 eV. In 1 case the larger cell gave no barrier. In one more the two cells' lowest sites were unlike structures, 2.8 eV apart.", "In 11 random cases on flat metals, a wider cell changed barriers by a mean of 0.01 eV (3% of their mean size) and at most 0.07 eV, and adsorption energies by a mean of 0.04 eV (1% of their mean size) and at most 0.11 eV. In one more the two cells' lowest sites were unlike structures, 1.1 eV apart."], "meanings": "An adsorption energy is from the clean slab and the free atom, and is negative where the atom binds. A barrier for hopping is the highest saddle on the lowest route that was found from the adatom's lowest site to a copy of it, less that site's energy. A structure counts as rearranged, and not as a site, if an atom of the slab has left its place, or if the adatom lies over 2 Å below where it would touch the slab from above (by covalent radii).", "doubts": ["Some of these results are doubtful; see the notes after them."], "energies_eV": {"barrier for hopping, in the easiest direction": {"r²SCAN+rVV10": 0.676, "PBEsol": 0.803, "RPBE": 0.917}, "adsorption energy": {"r²SCAN+rVV10": -3.793, "PBEsol": -4.882, "RPBE": -3.75}}, "agreement_between_methods": ["The barrier for hopping spans 0.241 eV among these 3 methods, or 30% of their mean size.", "The adsorption energy spans 1.132 eV among these 3 methods, or 27% of their mean size.", "They agree on the sign of each energy that more than one of them gives."], "rates_per_second": {"about": "At 25, 100, 250 and 400 °C, for crossing one copy of that saddle from the site that its barrier counts from, by transition-state theory with no tunnelling or recrossing. The prefactors haven't been checked against measurements, and an error of 0.1 eV in a barrier changes a rate 49-fold at 25 °C and 5.6-fold at 400 °C.", "hopping, in the easiest direction": {"prefactor": "6.2e12, 7.8e12, 1.1e13, 1.4e13 (assumed to be kT/h, so these rates may be tenfold off or more)", "r²SCAN+rVV10": "2.3e1, 5.8e3, 3.4e6, 1.2e8", "PBEsol": "1.7e-1, 1.1e2, 2.0e5, 1.4e7", "RPBE": "2.0e-3, 3.2e0, 1.6e4, 1.9e6", "fastest_over_slowest": "1.2e4, 1.8e3, 2.1e2, 64"}}, "routes_in_r²SCAN+rVV10": {"barrier for hopping, in the easiest direction": "Routes of this height span the whole plane. On the corrected potential one of them has 1 move, of 2.6 Å, and advances by (2.6, 0.0) Å."}, "sites_and_saddles_in_r²SCAN+rVV10": {"lowest site": {"nearest_neighbours_A": "1 Zn at 2.26, 6 Zn at 2.65", "height_over_the_clean_slab's_outermost_atom_A": 1.35, "most_displaced_atom_of_the_slab": "Zn, by 0.91 Å, with its neighbours 1 Ru at 2.26, 2 Zn at 2.40, 1 Zn at 2.41 Å", "adatom's_Bader_charge_e": -0.5, "adatom's_Hirshfeld_moment_muB": 0.0, "change_in_the_work_function_eV": 0.06, "atoms_around_the_adatom_A": "Ru 0.00 0.00 0.00; Zn 0.00 0.00 -2.26; Zn -1.27 2.19 -0.77; Zn -2.53 0.00 -0.77; Zn 1.27 -2.19 -0.77; Zn 1.27 2.19 -0.77; Zn 2.53 0.00 -0.77; Zn -1.27 -2.19 -0.77"}, "saddle of the hop": {"energy_over_the_lowest_site_eV": 0.676, "place": "0.2 Å from a bridge", "nearest_neighbours_A": "2 Zn at 2.40, 1 Zn at 2.51, 1 Zn at 2.64", "height_over_the_clean_slab's_outermost_atom_A": 1.6, "most_displaced_atom_of_the_slab": "Zn, by 0.40 Å", "adatom's_Bader_charge_e": -0.26, "adatom's_Hirshfeld_moment_muB": 1.66, "cell's_moment_muB": 1.25, "change_in_the_work_function_eV": -0.25, "adatom's_rough_share_of_the_motion_along_the_path": 0.47, "atoms_around_the_adatom_A": "Ru 0.00 0.00 0.00; Zn -1.46 0.22 -1.89; Zn 1.47 0.21 -1.88; Zn 0.00 -2.09 -1.40; Zn 0.00 2.35 -1.22; Zn -2.61 -2.08 -1.54; Zn 2.61 -2.08 -1.54; Zn -2.62 2.46 -1.63; Zn 2.63 2.46 -1.63; Zn 0.00 0.94 -4.08"}}, "clean_surface": {"work_function_eV": {"r²SCAN+rVV10": 3.97, "PBEsol": 3.94, "RPBE": 3.68}, "top_layer's_d_band_centre_from_the_Fermi_level_eV": {"r²SCAN+rVV10": {"Zn": -7.55}}}, "free_atom": {"moment_muB": {"r²SCAN+rVV10": 4.0, "PBEsol": 4.0, "RPBE": 4.0}}, "notes_on_the_results": {"doubts": ["At the lowest site one of the slab's atoms has moved by 0.9 Å, so the adatom is partly embedded or the surface has buckled under it."]}, "run_times": ["r²SCAN+rVV10 relaxation of a bulk metal in the DFT code (2 atoms): 10 s on 8 vCPUs (AMD EPYC).", "r²SCAN+rVV10 relaxation of a clean slab (64 atoms): 138 s on 16 vCPUs (AMD EPYC).", "search for sites and paths on the learned potential PET-MAD-S v1.6.0 (65 atoms): 155 s on 8 vCPUs (AMD EPYC).", "r²SCAN+rVV10 single points that steer the search in the DFT code, 6 runs (65 atoms): 105 to 221 s each on 16 vCPUs (AMD EPYC, Intel Xeon).", "search for sites and paths on the learned potential PET-OMAD-S v1.0.0, corrected to the DFT points so far, 3 runs (65 atoms): 85 to 203 s each on 8 vCPUs (AMD EPYC).", "r²SCAN+rVV10 points that settle a minimum, and its search for lower states, in the DFT code (65 atoms): 556 s on 16 vCPUs (Intel Xeon).", "r²SCAN+rVV10 points that settle a saddle, and its search for lower states, in the DFT code (65 atoms): 273 s on 16 vCPUs (AMD EPYC).", "r²SCAN+rVV10 single point of a clean slab, with the search for lower states, in the DFT code (64 atoms): 156 s on 16 vCPUs (AMD EPYC).", "r²SCAN+rVV10 states of a free atom in the DFT code (1 atoms): 40 s on 8 vCPUs (AMD EPYC).", "PBEsol relaxation of a bulk metal in the DFT code (2 atoms): 8 s on 8 vCPUs (AMD EPYC).", "PBEsol relaxation of a clean slab, 2 runs (64 atoms): 14 to 156 s each on 16 vCPUs (AMD EPYC).", "PBEsol single point of a clean slab, with the search for lower states, in the DFT code (64 atoms): 84 s on 16 vCPUs (AMD EPYC).", "PBEsol states of a free atom in the DFT code (1 atoms): 14 s on 8 vCPUs (AMD EPYC).", "PBEsol points that settle a minimum, and its search for lower states, in the DFT code (65 atoms): 213 s on 16 vCPUs (AMD EPYC).", "PBEsol points that settle a saddle, and its search for lower states, in the DFT code (65 atoms): 243 s on 16 vCPUs (AMD EPYC).", "RPBE relaxation of a bulk metal in the DFT code (2 atoms): 8 s on 8 vCPUs (AMD EPYC).", "RPBE relaxation of a clean slab, 2 runs (64 atoms): 20 to 102 s each on 16 vCPUs (AMD EPYC, Intel Xeon).", "RPBE single point of a clean slab, with the search for lower states, in the DFT code (64 atoms): 134 s on 16 vCPUs (Intel Xeon).", "RPBE states of a free atom in the DFT code (1 atoms): 16 s on 8 vCPUs (AMD EPYC).", "RPBE points that settle a minimum, and its search for lower states, in the DFT code (65 atoms): 164 s on 16 vCPUs (AMD EPYC).", "RPBE points that settle a saddle, and its search for lower states, in the DFT code (65 atoms): 283 s on 16 vCPUs (AMD EPYC)."]}